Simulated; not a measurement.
{"formula": "Ca4Al2Si2O11", "space_group": "C2", "property": "electronic permittivity and Born charges", "method": {"name": "HSE06 perturbation theory, with the ions held, on the structure from r²SCAN", "program": "dft", "known_error": "In our tests of HSE06 on 19 crystals without moments, the electronic permittivity was typically 2% from the measured one, and at worst 35% too low."}, "notes": ["The indices and the reflectance, at normal incidence, hold well below the gap and above the vibrations, and the polarisability is by Clausius and Mossotti's relation. A single permittivity is a mean over directions, and the single index and the reflectance follow from the mean electronic permittivity. The principal indices are listed lowest first, and the birefringence is their spread.", "Tensors have x along a and y in the plane of a and b, and a Born tensor is that of the atom at its site's listed position, with a row for each direction of the field. An element's sites are numbered in the structure's order.", "The structure's stability wasn't tested in HSE06.", "The remaining notes are on the crystal's structure and ground state.", "The gap in r²SCAN is typically 20 to 30% too narrow, by our tests."], "values": {"electronic_permittivity": 3.1, "refractive_index": 1.76, "principal_refractive_indices": [1.754, 1.755, 1.776], "birefringence": 0.022, "reflectance_below_the_gap": 0.076, "electronic_polarisability_Å3_per_formula_unit": 20.2, "electronic_permittivity_tensor": [[3.08, 0, -0.01], [0, 3.08, 0], [-0.01, 0, 3.15]], "born_charges_e": [{"site": "Ca1", "mean": 2.48, "tensor": [[2.57, 0, -0.04], [0, 2.52, 0], [-0.05, 0, 2.35]]}, {"site": "Ca2", "mean": 2.52, "tensor": [[2.44, 0, -0.01], [0, 2.51, 0], [-0.02, 0, 2.61]]}, {"site": "Ca3", "mean": 2.45, "tensor": [[2.37, -0.01, -0.01], [0.02, 2.33, -0.07], [0, -0.1, 2.64]]}, {"site": "Al", "mean": 3.08, "tensor": [[3.12, -0.01, 0], [0.03, 3.09, -0.01], [0, -0.03, 3.03]]}, {"site": "Si", "mean": 3.12, "tensor": [[3.08, 0.1, -0.03], [0.11, 3.06, -0.07], [-0.02, -0.08, 3.23]]}, {"site": "O1", "mean": -2.12, "tensor": [[-2.33, 0, 0.13], [0, -1.96, 0], [0.2, 0, -2.05]]}, {"site": "O2", "mean": -2.04, "tensor": [[-1.93, 0.39, -0.22], [0.4, -2.19, 0.38], [-0.22, 0.34, -2.0]]}, {"site": "O3", "mean": -2.01, "tensor": [[-1.82, 0.35, -0.18], [0.35, -2.37, 0.34], [-0.16, 0.3, -1.83]]}, {"site": "O4", "mean": -1.92, "tensor": [[-1.56, -0.13, 0], [-0.12, -1.6, 0.14], [0.01, 0.14, -2.6]]}, {"site": "O5", "mean": -2.1, "tensor": [[-2.06, 0.15, -0.06], [0.17, -2.2, 0.13], [-0.08, 0.17, -2.04]]}, {"site": "O6", "mean": -2.02, "tensor": [[-2.53, 0.02, 0.45], [0.02, -1.66, -0.06], [0.41, -0.06, -1.88]]}]}, "structure": {"cell": {"a": 9.146, "b": 5.206, "c": 9.125, "beta": 109.52}, "sites": [["Ca", "2a", 0, 0, 0], ["Ca", "2b", 0, 0.5685, 0.5], ["Ca", "4c", 0.2382, 0.5061, 0.2215], ["Al", "4c", 0.1277, 0.507, 0.8793], ["Si", "4c", 0.1095, 0.0157, 0.3389], ["O", "2a", 0, 0.5334, 0], ["O", "4c", 0.0163, 0.7931, 0.7535], ["O", "4c", 0.0203, 0.2893, 0.2812], ["O", "4c", 0.1662, 0.9541, 0.5193], ["O", "4c", 0.2249, 0.2251, 0.9906], ["O", "4c", 0.2483, 0.9957, 0.2622]], "relaxed_in": "r²SCAN", "starting_structure": "a calculated one from the Materials Cloud three-dimensional crystals database, as copied in the data set Massive Atomic Diversity"}, "ground_state": {"method": "r²SCAN", "program": "dft", "energy_above_hull_meV_per_atom": 34, "magnetic_order": "none"}, "run_times": {"this_property": ["HSE06 single point (19 atoms, 15 k-points): 13 s on 16 vCPUs (AMD EPYC).", "HSE06 DFPT permittivity and Born charges with their ground state (19 atoms, 15 k-points): 4.0 min on 16 vCPUs (AMD EPYC).", "Together these used 68 vCPU-minutes."]}}